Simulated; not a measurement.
{"step": "Ni(tmeda)* → Ni* + tmeda*", "abbreviations": {"tmeda": "tetramethylethylenediamine, C6H16N2"}, "face": "NiSi(111)", "about": "Part of a network of reactions for the thermal atomic layer deposition of NiSi on itself. The slab was cut from the crystal at rev-vdW-DF2's lattice (a = 5.156, b = 3.364, c = 5.600 Å), and is 8.2 Å thick, with its lowest 57% of atoms held and Ni and Si outermost. In rev-vdW-DF2 it had the lowest surface energy, by only 1 to 3%, of 39 endings of 9 low-index faces that aren't polar, each in its smallest cell, at chemical potentials midway between those of the film's equilibria with its two neighbouring solids. In rev-vdW-DF2's tests of this slab with Cl, CO and an adatom, a finer k-mesh than the energies' moved an energy of adsorption by up to 0.01 eV (0.8%), a wider cell (where the site was the same) by 0.009 eV (0.7%), and more held layers by 0.03 eV (2.3%), where the percentages are of those energies' mean size.", "method": "Plane-wave PAW DFT in our DFT code. rev-vdW-DF2 made the structures and vibrations, from starts that learned potentials proposed, and r²SCAN+rVV10, optB88-vdW and RPBE are single points on those structures. optB88-vdW is close kin to rev-vdW-DF2, so their agreement shows little, and RPBE has no dispersion, so it binds large fragments too weakly. A star marks what is adsorbed. Each fragment is alone in its cell on a clean face, where a film that grows is crowded and rough. Energies are electronic, with no zero-point energy unless they say so. The slab is Ni42Si48, with its lowest 51 atoms held, in a cell of 1.16 nm² by 27.5 Å, with a dipole correction. Its k-mesh is 2×2 shifted for structures and 3×3 shifted for energies, which are extrapolated from a Gaussian smearing of 0.2 eV. Each energy had a search for lower electronic states. rev-vdW-DF2's also tested for a magnet, and the other methods have spin only where it found one. Wavenumbers are with the slab held still, so by the reduced mass the stretch of a bond to one of its atoms is too low, by up to about half where that atom is much the lighter. Reactants and products are each at their lowest found, and apart, from runs that aren't among those timed here. Atoms count as bonded within 1.22 times the sum of their covalent radii plus 0.1 Å, and hollows of different stacking aren't told apart.", "search": "The learned potential PET-MAD began 32 scans, and refined the lowest, which it also tried at 24 other places. Another learned potential climbed from 32 copies of the lowest tops. DFT tried 2 of the lowest paths, and a lower one may exist. Moves between sites and conformers are taken to be faster than the step. One calculator jumped between all these structures, which is the likely cause of any warning on its trajectory's energy.", "known_errors": ["Against 15 barriers of small molecules on Ru, Rh, Ir and NiAl, derived from measurements (three are those of functionals that match molecular beams, one of them RPBE), the mean absolute error was 0.41 eV (46% of the mean size) in rev-vdW-DF2, 0.50 (55%) in r²SCAN+rVV10, 0.35 (39%) in optB88-vdW and 0.16 (18%) in RPBE. On average rev-vdW-DF2 put the 7 from the gas 0.56 eV (77%) too low, the 5 splittings on the surface 0.29 eV (31%) too low and the 3 recombinations 0.28 eV (22%) too high. In rev-vdW-DF2, 29 differences between them of over 0.2 eV (0.87 on average) were 58% off, and 86% had the right sign. So rev-vdW-DF2 missed our pass mark (0.2 eV and 25%, with differences under 50% off and 85% right in sign). RPBE met it. Trends between faces are barely tested. No measured case had a halogen, a precursor or a large ligand, or was on Mo or a silicide.", "In all 26 whole reactions that were checked against tabulated enthalpies (of metal halides, carbonyls and RuO₄), all four methods put the way from the gaseous precursor to the film too far uphill, by a mean 1.6 to 1.9 eV a molecule (47% to 57% of the mean size). Their spread doesn't show this error, and how it's shared among the steps is unknown.", "A random 162 steps were searched again on PET-MAD alone, about three times as hard and from another seed. In rev-vdW-DF2 its top was over 0.1 eV lower (about 14% of a typical barrier) in 24, and that much higher in 11. Only 10 of the lower ones were converged saddles that lead to the products, and those were at most 0.5 eV lower.", "As a test of the program alone, VASP made r²SCAN+rVV10 single points on the same structures for 1099 steps of smaller fragments without spin. Its barriers differed from our DFT code's by a mean 0.004 eV (0.6% of their mean size), and by at most 0.03."], "outcome": "The top is a saddle that was converged on DFT's forces, with a negative curvature along its mode. DFT relaxations from its two sides gave the structures before and after it. Those could stop at 0.05 eV/Å, so either may be a shelf and no true minimum.", "top_above_the_reactants_eV": {"rev-vdW-DF2": 0.95, "r²SCAN+rVV10": 1.09, "optB88-vdW": 0.93, "RPBE": 0.77, "range": "0.32 eV, 34% of their mean size (0.16 eV without RPBE)"}, "reaction_energy_eV": {"rev-vdW-DF2": 0.44, "r²SCAN+rVV10": 0.54, "optB88-vdW": 0.45, "RPBE": 0.5, "range": "0.10 eV, 21% of their mean size (0.10 eV without RPBE)", "signs": "agree"}, "rates": {"about": "By transition-state theory, at kT/h over the highest in free energy of the top and the two sides, with no tunnelling, diffusion or count of equivalent paths. Where two fragments meet, a constant is per site, and is to be multiplied by both coverages. The adsorbate's atoms vibrate harmonically on a rigid slab, with imaginary modes and those under 50 cm⁻¹ raised to that, which understates the entropy of what is loosely bound.", "°C": [200, 300, 400], "forward": {"rev-vdW-DF2_zero_point_change_to_the_top_eV": -0.11, "rev-vdW-DF2_prefactor_over_the_top_at_300_°C_per_s": "8.2e+13", "log10_rate_constant_per_s": {"rev-vdW-DF2": [4.9, 6.5, 7.7], "r²SCAN+rVV10": [3.4, 5.3, 6.6], "optB88-vdW": [5.1, 6.7, 7.9], "RPBE": [6.8, 8.1, 9.0], "range": [3.4, 2.8, 2.4], "range_without_RPBE": [1.7, 1.4, 1.3]}}, "backward": {"rev-vdW-DF2_zero_point_change_to_the_top_eV": -0.1, "rev-vdW-DF2_prefactor_over_the_top_at_300_°C_per_s": "5.5e+13", "log10_rate_constant_per_s": {"rev-vdW-DF2": [9.4, 10.2, 10.8], "r²SCAN+rVV10": [8.8, 9.7, 10.4], "optB88-vdW": [9.6, 10.4, 10.9], "RPBE": [11.8, 12.2, 12.5], "range": [3.0, 2.5, 2.1], "range_without_RPBE": [0.8, 0.7, 0.5]}}}, "in_rev-vdW-DF2": {"apart": {"Ni(tmeda)*": "Ni to 2 Ni and 3 Si; N to 1 Si", "Ni*": "Ni to 3 Ni and 3 Si", "tmeda*": "N to 1 Si (×2)"}, "along_the_path": {"before": {"eV_against_the_top_on_the_structures_mesh": -0.89, "parting_Ni1–N6_Å": 2.09, "bonded": "Ni to 2 Ni and 3 Si; N to 1 Si"}, "top": {"eV_against_the_top_on_the_structures_mesh": 0.0, "parting_Ni1–N6_Å": 3.76, "bonded": "Ni to 3 Ni and 3 Si; N to 1 Si"}, "after": {"eV_against_the_top_on_the_structures_mesh": -0.37, "parting_Ni1–N6_Å": 3.62, "bonded": "Ni to 3 Ni and 3 Si; N to 1 Si"}}, "at_the_top": {"bonds_to_the_slab_Å": {"Ni1–Si(s)": [2.2, 2.25, 2.26], "Ni1–Ni(s)": [2.46, 2.67, 2.78], "N17–Si(s)": [2.13]}, "own_bonds_Å": {"C2–H4": 1.15, "C2–N6": 1.42, "N6–C7": 1.44, "N6–C11": 1.44, "C11–C14": 1.52, "C14–N17": 1.5, "N17–C18": 1.49, "N17–C22": 1.49}, "bader_charge_e": -0.32, "bader_charges_e": {"Ni1": -0.34, "C2": 0.4, "N6": -1.05, "C7": 0.37, "C11": 0.36, "C14": 0.26, "N17": -1.08, "C18": 0.27, "C22": 0.27}, "work_function_eV": {"clean": 4.92, "with_it": 3.41}, "d_band_centre_of_the_bonded_atoms_when_clean_eV": -2.14, "largest_move_of_a_slab_atom_Å": 0.2, "wavenumbers_cm-1": "208i 42 68 87 90 131 142 146 162 167 185 205 215 220 236 238 287 302 329 341 446 450 492 502 773 797 842 950 995 1022 1034 1053 1067 1075 1089 1101 1137 1163 1212 1239 1257 1273 1307 1343 1352 1379 1387 1396 1402 1410 1418 1421 1424 1432 1434 1441 1450 1452 1474 2386 2750 2823 2836 2882 2911 2912 2916 2924 2961 2996 3008 3014 3021 3031 3037", "structure_Å": "Ni1 0.00 0.00 0.44; C2 0.42 1.24 3.22; H3 1.47 1.06 3.50; H4 0.28 0.68 2.23; H5 -0.23 0.72 3.95; N6 0.19 2.64 3.10; C7 1.23 3.60 3.39; H8 1.14 4.03 4.41; H9 1.19 4.44 2.67; H10 2.22 3.14 3.28; C11 -1.11 3.22 2.86; H12 -1.32 3.99 3.64; H13 -1.11 3.76 1.89; C14 -2.24 2.19 2.85; H15 -1.93 1.26 2.33; H16 -2.53 1.92 3.88; N17 -3.48 2.65 2.14; C18 -4.58 1.73 2.57; H19 -4.69 1.79 3.66; H20 -4.33 0.70 2.27; H21 -5.51 2.04 2.08; C22 -3.86 4.03 2.54; H23 -3.10 4.74 2.22; H24 -3.98 4.07 3.64; H25 -4.81 4.28 2.06; Ni(s) 0.76 -1.66 -1.66; Ni(s) 1.24 0.99 -1.45; Si(s) -0.82 1.84 -0.58; Si(s) -1.18 -1.76 -0.17; Ni(s) -2.57 0.20 -0.25; Si(s) 2.10 -0.75 0.10; Si(s) -3.17 2.47 0.04"}}, "run_times": ["a search for a fragment's poses with the learned potential PET-MAD (115 atoms): 997 s on 16 vCPUs (AMD EPYC).", "a search for a step's saddles with the learned potential PET-MAD (115 atoms): 2,206 s on 16 vCPUs (AMD EPYC).", "rev-vdW-DF2 search for a saddle and its ends in our DFT code, with the learned potential PET-MAD choosing the steps (115 atoms): 1,015 s on 16 vCPUs (AMD EPYC).", "rev-vdW-DF2 relaxation of a slab in our DFT code (90 atoms): 40 s on 16 vCPUs (AMD EPYC).", "rev-vdW-DF2 single point on a slab in our DFT code, with a search for lower electronic states, 3 runs (90 to 115 atoms): 25 to 423 s each on 16 vCPUs (AMD EPYC).", "r²SCAN+rVV10 single point on a slab in our DFT code, with a search for lower electronic states, 2 runs (90 to 115 atoms): 169 to 171 s each on 16 vCPUs (AMD EPYC).", "optB88-vdW single point on a slab in our DFT code, with a search for lower electronic states, 2 runs (90 to 115 atoms): 38 to 58 s each on 16 vCPUs (AMD EPYC).", "RPBE single point on a slab in our DFT code, with a search for lower electronic states, 2 runs (90 to 115 atoms): 40 to 74 s each on 16 vCPUs (AMD EPYC, Intel Xeon).", "searches for saddles and their ends with a learned potential, and not DFT (115 atoms): 37 s on one shared H100.", "rev-vdW-DF2 force constants of an adsorbate by finite differences in our DFT code, 5 runs (115 atoms): 407 to 746 s each on 16 vCPUs (AMD EPYC)."]}